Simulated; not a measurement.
{"formula": "CaCoGa2", "space_group": "Cmcm", "property": "magnetocrystalline anisotropy and orbital moments", "method": {"name": "r²SCAN with spin–orbit coupling, in the projected form, by second variation, summed by tetrahedra", "program": "dft", "known_error": "On 20 ferromagnetic metals in our tests, given their measured structures and orders, it had the measured easy direction for 16 and the anisotropy constant within a factor of two for 10, but another order can reverse its sign. r²SCAN has no unique form for spins that can tilt. On 60 random magnets with small cells, in the DFT code but with smearing, older PAW data and coarser k-meshes, the spin–orbit part in its multicollinear form, which we trust less, differed from the projected form's by a median of 21%, and had the other sign for 6. In the projected form, second variation came within 10% of self-consistent runs for 56 of the 58 of those that had both."}, "notes": ["The anisotropy is for 0 K, and includes the dipolar energy. We haven't tested the orbital moments against measurements.", "The remaining notes are on the crystal's structure and ground state.", "r²SCAN puts the magnetic metals Cr, Fe and Co too low in energy beside many of their compounds, so one that has been made can seem unstable, most of all where that element is among its competing phases."], "caution": "The crystal's structure or ground state is in some doubt; see the notes after the results.", "values": {"anisotropy_constant_MJ_per_m3": 0.36, "anisotropy_energy_meV_per_magnetic_atom": 0.16, "easy_axis": "c", "hard_axis": "a", "direction_is_clear_of_the_k_point_error": true, "orbital_moments_μB": {"spins along c": {"Co": 0.077}, "spins along b": {"Co": 0.059}}}, "structure": {"cell": {"a": 4.014, "b": 10.526, "c": 6.86}, "sites": [["Ca", "4c", 0, 0.0551, 0.25], ["Co", "4c", 0, 0.7828, 0.25], ["Ga", "8f", 0, 0.3313, 0.059]], "relaxed_in": "r²SCAN", "starting_structure": "a calculated one from the Alexandria database"}, "ground_state": {"method": "r²SCAN", "program": "dft", "energy_above_hull_meV_per_atom": 125, "magnetic_order": "antiferromagnetic"}, "notes_on_the_results": {"notes": ["In the calculated order, spins are parallel out to 4.01 Å, and opposed in all of the Co–Co pairs at 4.03 Å and in none at 5.63 Å. The real crystal's pattern can be another.", "Spin–orbit coupling is added to the collinear state by second variation. In r²SCAN the spin moments within atomic spheres are Co ±0.80 μB.", "The easiest direction is c. Spins along b cost 0.165 meV per magnetic atom more, and along a, the hardest, 0.202. The barrier between the first two is K = 0.364 MJ/m³, to within about 0.051 from the k-points and how they are summed.", "In meV per magnetic atom, the energy along b less that along c is made of +0.143 from spin–orbit coupling in second variation with smearing, +0.023 from removing the smearing and −0.002 from the dipolar fields between the atoms (without a sample's shape). Half the change in each element's spin–orbit energy is Ca +0.001, Co +0.143, Ga −0.006. That splits what two elements cause together equally between them, and would add up to the first part if second order were exact.", "Orbital moments are means over a site's atoms, projected on orthogonalised (Löwdin) atomic orbitals, in second variation, and positive where parallel to the atom's spin.", "The dipolar part is summed over the spin density of the run without spin–orbit coupling. It leaves out each atom's field on itself, taking an atom to be all the points that lie nearest to it.", "In its projected form, r²SCAN sees the spin density only along the direction that is being tested, so a tilt of the spins away from that direction has no exchange field.", "The finest k-mesh has 8,100 points. The directions' energies are summed on it by tetrahedra, which have no smearing but converge more slowly with the k-mesh. The density, the spin and orbital moments and the elements' shares have a Gaussian smearing of 0.1 eV. The PAW data and the cutoff, of 561 eV, are the defaults of the DFT code.", "The remaining notes are on the crystal's structure and ground state.", "DFT often gives a metal weak moments that the real one lacks, so this one's may not be real."]}, "run_times": {"this_property": ["r²SCAN single point (8 atoms, 300 k-points, spin-polarised): 62 s on 4 vCPUs (Intel Xeon).", "NumPy and SciPy, dipolar sum over the spin density: 6 s on 4 vCPUs (Intel Xeon).", "r²SCAN single point with force-theorem magnetic anisotropy, continued from the converged state, 2 runs (8 atoms, 300 k-points, spin-polarised): 7.0 min (2,400-point k-mesh for the non-self-consistent bands) and 15 min (8,100-point k-mesh for the non-self-consistent bands) on 4 vCPUs (Intel Xeon).", "Together these used 91 vCPU-minutes."]}}